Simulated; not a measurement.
{"material": "amorphous SiO₂/largely crystalline HfO₂ with an oxide layer of 50% Ga and 50% Tc", "family": "dipole layers between amorphous silica and largely crystalline hafnia", "design": {"dopant": "Ga", "codopant": "Tc", "share": 50}, "added_cations_1e14_per_cm2": {"Ga": 3.63, "Tc": 3.63}, "method": "Learned potentials made this structure. NEP89 quenched the two films, and PET-MAD relaxed them, and then, with every mass set to 25 u, melted the middle of the stack at 5000 K, held it at 3200 K for 4.5 ps, cooled it to 1400 K in 9 ps and then to 100 K, and relaxed it. r²SCAN at 500 eV (PAW, Γ point, dipole correction) then relaxed it for up to 12 steps, towards 0.12 eV/Å. Atoms tagged 0 stayed where the potentials put them, and those tagged 2 moved as one body. The undoped stacks' and crystalline oxides' values were calculated beforehand in the DFT code, with the same PAW files. A threshold shift is the vacuum step of a blank, which is the same stack with a layer of HfO₂, less this stack's. In trials with Tc alone, no chain of bonds joined the silica to the hafnia in 8 of 11 cells. The shift of such a cell is that of two separate faces with the oxide between them, and not of a bonded gate stack.", "check_against_measurements": "This method missed its check: for six elements, differences between mean shifts were 0.32 V off, where 0.25 was allowed and predicting no change gives 0.44. That supports a large change's direction, and not its size. The other quantities are unchecked. No measured shift was compared for Ga. No measured shift was compared for Tc.", "limits": "There is no silicon channel, gate metal or fixed charge, and the layer was put at the interface by hand. The potentials have no explicit long-range electrostatics. PET-MAD's energies favour large dipoles more than r²SCAN's do, so it probably exaggerates differences between layers. The slab's free faces can set its gap. The melt's height is fixed by an assumed volume for each oxide, which the added thickness mostly repeats.", "note": "This is one small glass. Its step scatters from glass to glass by 0.6 to 1.2 V, depending on the layer, so only the mean of many is a prediction. A state's shares are as the DFT code divides it among the atoms, and another division would give other shares.", "zero_of_the_shifts": "The blank only adds HfO₂ to HfO₂, which should shift nothing, yet its vacuum step lies 0.26 ± 0.05 V from that of the stack with no layer, for an unknown cause. So the zero of these shifts is unsure by about that much, and those from the blank were mostly more negative than the measured ones. This layer's mean shift is negative from the blank and positive from the stack with no layer, so the calculation doesn't show which way it moves a threshold.", "threshold_shift_of_all_cells_V": {"mean": -0.066, "standard_error": 0.079, "cells": 108, "mean_from_the_stack_with_no_layer": 0.228}, "r2SCAN": {"vacuum_step_hafnia_less_silica_eV": -2.384, "slab_gap_eV": 1.752, "highest_filled_state_shares": {"Si": 0.02, "O": 0.96, "Hf": 0.0, "Ga": 0.01, "Tc": 0.01}, "lowest_empty_state_shares": {"Si": 0.01, "O": 0.44, "Hf": 0.02, "Ga": 0.01, "Tc": 0.52}, "threshold_shift_V": 0.292, "largest_force_left_eV_per_angstrom": 0.479, "dopants": {"Ga": {"effective_coordination_number": 3.86, "oxygen_bond_angstrom": 1.867, "share_of_its_oxygens_on_Si": 0.29, "share_of_its_oxygens_on_Hf": 0.5}, "Tc": {"effective_coordination_number": 4.21, "oxygen_bond_angstrom": 1.746, "share_of_its_oxygens_on_Si": 0.11, "share_of_its_oxygens_on_Hf": 0.39}}, "Si_O_Si_bridges": 45, "oxygens_on_one_Si": 6, "O_O_bonds": 0}, "structure_from_the_learned_potentials": {"cell_angstrom": [10.5, 10.5, 31.0], "elements": "Si O Si Si Si O O O O Si O O Si O O O O O Si O O Si O O Si Si O Si O Si O O O O Si O O Si O Si O O O Si Si O Si Si Si O Si O O O Si O O O O O O O O Si O O O O O Si O O O Hf Hf Hf Hf Hf Hf O Hf O Hf O O O O O Hf Hf O O O O Hf O O O Hf O O O O O Hf O O O O Hf Hf Hf Hf O O O O O O O O Hf O Hf O O O Hf O O O O Hf O O O O Hf O Hf O O Hf O O O Ga O O Tc O O O Tc O O O O O Ga O O Ga O O O O O Tc O Ga Tc", "tags": "1111011000111011111000110010011000100100011110010011110001100100001101111212212111112121222112222111121212112122121122111121122111221122222212221111111111111111111111111111", "positions_angstrom": [[6.452, 5.724, 13.85], [6.093, 8.601, 9.398], [4.054, 7.422, 14.086], [2.391, 7.455, 9.838], [8.864, 7.868, 6.642], [10.391, 2.603, 12.252], [1.704, 6.332, 10.806], [5.533, 2.681, 6.98], [7.373, 4.471, 6.34], [2.384, 2.802, 9.195], [1.432, 8.776, 13.098], [9.163, 4.157, 10.556], [4.504, 4.104, 11.951], [10.433, 10.126, 8.87], [7.115, 0.419, 10.06], [9.322, 1.518, 10.087], [8.318, 8.112, 10.811], [4.874, 10.494, 10.908], [7.45, 7.641, 9.533], [9.747, 3.645, 5.691], [7.304, 3.575, 8.784], [9.928, 2.061, 6.071], [0.101, 10.402, 16.845], [5.166, 3.722, 21.581], [4.35, 5.27, 9.1], [6.373, 3.944, 7.49], [2.773, 8.702, 10.834], [0.784, 9.171, 7.858], [3.167, 4.187, 8.98], [2.235, 5.836, 12.274], [2.869, 4.333, 12.168], [6.188, 0.344, 5.961], [8.029, 0.079, 7.806], [1.421, 7.861, 8.544], [3.846, 1.188, 11.347], [2.064, 2.247, 7.732], [4.922, 0.519, 8.313], [8.092, 7.95, 12.437], [10.311, 8.581, 6.721], [8.949, 4.845, 6.472], [3.718, 6.763, 9.179], [1.097, 6.211, 13.369], [4.003, 8.936, 13.441], [8.363, 4.712, 9.287], [5.742, 10.218, 9.539], [1.906, 10.106, 7.175], [2.13, 1.106, 6.598], [10.095, 2.832, 10.672], [5.07, 1.144, 6.813], [5.334, 5.141, 7.831], [2.787, 9.286, 12.396], [1.773, 2.528, 17.911], [3.132, 1.67, 10.008], [7.437, 6.005, 9.653], [7.746, 10.481, 6.2], [3.649, 1.097, 6.015], [9.071, 6.394, 5.967], [4.984, 4.814, 10.549], [4.638, 2.46, 11.955], [9.815, 1.931, 7.7], [0.899, 1.515, 5.6], [7.293, 6.578, 12.718], [9.45, 4.824, 8.029], [9.256, 0.728, 8.639], [8.181, 7.773, 8.127], [7.981, 8.925, 5.761], [3.556, 6.646, 12.727], [7.341, 9.34, 12.824], [8.751, 1.072, 5.483], [0.477, 7.681, 13.8], [5.469, 4.647, 13.102], [0.986, 3.117, 9.939], [1.846, 6.374, 21.806], [6.994, 9.148, 25.088], [1.904, 7.45, 19.935], [8.744, 6.564, 23.989], [5.242, 1.312, 23.986], [3.472, 4.941, 21.386], [5.242, 6.561, 23.99], [1.699, 3.83, 21.641], [3.358, 10.331, 21.357], [3.33, 1.114, 19.885], [10.468, 10.325, 21.419], [3.893, 8.696, 20.44], [1.741, 10.442, 25.457], [8.498, 0.953, 21.606], [10.497, 5.155, 23.509], [5.242, 6.3, 21.847], [10.494, 9.15, 25.088], [1.742, 6.562, 23.993], [10.49, 10.404, 23.504], [1.738, 1.101, 21.901], [3.402, 3.61, 19.796], [3.491, 10.399, 23.502], [10.493, 3.898, 25.09], [6.994, 2.425, 23.698], [1.741, 2.748, 25.514], [6.598, 10.22, 16.45], [7.022, 4.763, 21.394], [9.243, 8.872, 21.336], [8.695, 6.24, 21.855], [8.744, 7.999, 25.515], [6.774, 8.716, 20.7], [5.242, 10.44, 25.459], [5.356, 7.367, 20.074], [10.494, 7.68, 23.698], [0.529, 5.221, 16.157], [4.705, 2.763, 17.807], [8.741, 10.441, 25.463], [5.067, 2.376, 19.972], [8.744, 1.312, 23.988], [3.493, 9.148, 25.087], [10.45, 5.01, 21.377], [1.743, 8.002, 25.517], [8.999, 3.599, 16.6], [8.764, 6.573, 16.158], [6.995, 10.398, 23.503], [3.492, 7.674, 23.701], [1.502, 7.663, 17.912], [8.78, 3.76, 21.621], [0.034, 6.534, 20.008], [9.591, 1.528, 16.632], [10.492, 2.432, 23.695], [1.668, 2.452, 20.138], [3.14, 2.994, 15.57], [6.994, 7.675, 23.699], [8.74, 5.19, 25.46], [8.649, 7.524, 20.056], [6.949, 3.169, 19.936], [7.29, 4.931, 14.943], [5.243, 2.748, 25.512], [3.489, 5.147, 23.507], [8.868, 2.368, 19.984], [2.998, 5.058, 17.299], [6.99, 5.149, 23.504], [3.492, 2.425, 23.699], [5.241, 5.19, 25.462], [3.492, 3.897, 25.09], [8.744, 2.749, 25.516], [1.74, 1.314, 23.984], [10.13, 0.051, 13.11], [5.243, 7.999, 25.513], [6.993, 3.896, 25.088], [1.743, 5.191, 25.469], [3.568, 6.26, 19.784], [0.484, 7.848, 15.436], [1.765, 6.578, 16.354], [3.987, 10.354, 17.161], [8.497, 1.1, 15.023], [3.164, 3.348, 17.193], [7.994, 1.8, 12.656], [9.574, 4.828, 13.958], [5.932, 0.554, 19.053], [5.526, 9.977, 17.705], [9.5, 7.85, 13.21], [5.319, 0.821, 21.676], [1.542, 9.2, 20.886], [5.58, 8.271, 18.179], [9.175, 8.306, 18.372], [6.981, 10.292, 21.576], [2.794, 0.422, 12.305], [7.022, 6.13, 19.834], [10.469, 8.642, 17.138], [10.472, 3.655, 19.764], [3.119, 7.175, 15.351], [0.082, 1.112, 19.924], [8.514, 1.573, 18.249], [0.197, 2.193, 14.816], [9.598, 1.543, 13.595], [5.52, 6.907, 14.49], [7.368, 0.314, 11.829], [9.248, 5.042, 15.599]]}, "structure_after_r2SCAN": {"cell_angstrom": [10.5, 10.5, 31.0], "elements": "Si O Si Si Si O O O O Si O O Si O O O O O Si O O Si O O Si Si O Si O Si O O O O Si O O Si O Si O O O Si Si O Si Si Si O Si O O O Si O O O O O O O O Si O O O O O Si O O O Hf Hf Hf Hf Hf Hf O Hf O Hf O O O O O Hf Hf O O O O Hf O O O Hf O O O O O Hf O O O O Hf Hf Hf Hf O O O O O O O O Hf O Hf O O O Hf O O O O Hf O O O O Hf O Hf O O Hf O O O Ga O O Tc O O O Tc O O O O O Ga O O Ga O O O O O Tc O Ga Tc", "tags": "1111011000111011111000110010011000100100011110010011110001100100001101111212212111112121222112222111121212112122121122111121122111221122222212221111111111111111111111111111", "positions_angstrom": [[6.268, 5.894, 13.82], [6.012, 8.581, 9.339], [3.853, 7.504, 14.101], [2.397, 7.465, 9.805], [8.864, 7.868, 6.642], [10.263, 2.579, 12.277], [1.678, 6.36, 10.754], [5.533, 2.681, 6.98], [7.373, 4.471, 6.34], [2.384, 2.802, 9.195], [1.197, 8.794, 12.762], [9.184, 4.176, 10.543], [4.449, 4.141, 11.973], [10.433, 10.126, 8.87], [7.148, 0.335, 10.01], [9.302, 1.534, 10.068], [8.206, 8.148, 10.767], [4.968, 10.58, 10.967], [7.384, 7.634, 9.486], [9.747, 3.645, 5.691], [7.304, 3.575, 8.784], [9.928, 2.061, 6.071], [-0.717, 10.114, 16.627], [4.319, 3.451, 21.298], [4.35, 5.27, 9.1], [6.373, 3.944, 7.49], [2.826, 8.735, 10.753], [0.784, 9.171, 7.858], [3.167, 4.187, 8.98], [2.137, 5.849, 12.228], [2.815, 4.368, 12.149], [6.188, 0.344, 5.961], [8.029, 0.079, 7.806], [1.421, 7.861, 8.544], [3.846, 1.234, 11.346], [2.064, 2.247, 7.732], [4.922, 0.519, 8.313], [7.896, 7.988, 12.361], [10.311, 8.581, 6.721], [8.949, 4.845, 6.472], [3.718, 6.763, 9.179], [0.922, 6.21, 13.24], [3.714, 9.015, 13.484], [8.362, 4.716, 9.281], [5.747, 10.209, 9.504], [1.906, 10.106, 7.175], [2.13, 1.106, 6.598], [10.074, 2.822, 10.678], [5.07, 1.144, 6.813], [5.334, 5.141, 7.831], [2.637, 9.333, 12.289], [0.904, 2.34, 17.571], [3.245, 1.709, 9.957], [7.408, 6.0, 9.627], [7.746, 10.481, 6.2], [3.649, 1.097, 6.015], [9.071, 6.394, 5.967], [4.963, 4.828, 10.575], [4.592, 2.499, 12.024], [9.815, 1.931, 7.7], [0.899, 1.515, 5.6], [7.086, 6.611, 12.612], [9.45, 4.824, 8.029], [9.256, 0.728, 8.639], [8.181, 7.773, 8.127], [7.981, 8.925, 5.761], [3.406, 6.698, 12.754], [7.108, 9.332, 12.788], [8.751, 1.072, 5.483], [0.307, 7.714, 13.577], [5.344, 4.708, 13.185], [1.015, 3.052, 10.011], [0.996, 6.09, 21.528], [6.132, 8.882, 24.772], [1.062, 7.218, 19.714], [7.882, 6.298, 23.674], [4.38, 1.046, 23.671], [2.632, 4.667, 21.075], [4.38, 6.295, 23.675], [0.861, 3.565, 21.336], [2.487, 10.066, 21.054], [2.482, 0.823, 19.571], [9.566, 10.058, 21.077], [2.994, 8.404, 20.171], [0.879, 10.176, 25.142], [7.627, 0.756, 21.272], [9.635, 4.889, 23.194], [4.389, 6.038, 21.519], [9.631, 8.884, 24.773], [0.88, 6.296, 23.678], [9.627, 10.138, 23.189], [0.853, 0.845, 21.578], [2.575, 3.321, 19.488], [2.629, 10.133, 23.187], [9.631, 3.632, 24.775], [6.132, 2.159, 23.383], [0.878, 2.482, 25.199], [6.198, 9.884, 16.268], [6.154, 4.531, 21.068], [8.175, 8.717, 21.296], [7.84, 5.999, 21.577], [7.882, 7.733, 25.2], [5.844, 8.456, 20.394], [4.38, 10.174, 25.144], [4.479, 7.103, 19.722], [9.632, 7.414, 23.383], [0.306, 5.3, 15.957], [3.91, 2.386, 17.554], [7.879, 10.175, 25.148], [4.247, 2.076, 19.707], [7.882, 1.046, 23.673], [2.631, 8.882, 24.772], [9.608, 4.757, 21.066], [0.88, 7.736, 25.202], [8.793, 3.723, 16.565], [8.753, 6.76, 16.32], [6.133, 10.132, 23.188], [2.63, 7.408, 23.386], [0.823, 7.554, 17.737], [7.92, 3.546, 21.289], [-0.83, 6.317, 19.764], [9.303, 1.446, 16.577], [9.63, 2.166, 23.38], [0.827, 2.197, 19.834], [2.468, 2.811, 15.306], [6.132, 7.409, 23.384], [7.878, 4.924, 25.145], [7.778, 7.356, 19.907], [6.083, 2.948, 19.619], [7.151, 5.298, 15.02], [4.381, 2.482, 25.197], [2.627, 4.881, 23.192], [8.016, 2.165, 19.646], [2.53, 4.801, 17.082], [6.128, 4.883, 23.189], [2.63, 2.159, 23.384], [4.379, 4.924, 25.147], [2.629, 3.631, 24.775], [7.882, 2.483, 25.201], [0.878, 1.048, 23.67], [9.777, 0.028, 13.132], [4.381, 7.733, 25.198], [6.131, 3.63, 24.773], [0.88, 4.925, 25.154], [2.702, 5.987, 19.489], [0.358, 7.959, 15.171], [1.43, 6.755, 16.136], [3.528, 10.225, 16.589], [8.141, 1.314, 14.937], [2.436, 3.114, 16.935], [7.776, 1.812, 12.54], [9.314, 4.676, 13.973], [5.226, 0.312, 18.757], [4.94, 9.762, 17.352], [9.287, 7.805, 13.125], [4.466, 0.542, 21.369], [0.649, 8.926, 20.704], [4.775, 8.077, 17.872], [8.567, 8.425, 18.509], [6.201, 9.991, 21.287], [2.712, 0.46, 12.19], [6.189, 5.925, 19.534], [9.64, 8.335, 16.952], [9.651, 3.419, 19.469], [3.02, 7.161, 15.423], [-0.773, 0.868, 19.592], [7.815, 1.581, 17.832], [-0.053, 2.092, 14.833], [9.328, 1.562, 13.558], [5.365, 7.093, 14.436], [7.08, 0.319, 11.806], [9.016, 5.119, 15.571]]}, "run_times": ["melt and quench of 2 cells with the learned potential PET-MAD, 64 runs (172 atoms): 3,094 to 6,171 s each on 4 vCPUs (AMD EPYC, Intel Xeon).", "r²SCAN relaxation, 128 runs (172 atoms): 133 to 1,219 s each on 16 vCPUs (AMD EPYC, Intel Xeon).", "HSE06 single point, 4 runs (172 atoms): 680 to 1,584 s each on 16 vCPUs (AMD EPYC, Intel Xeon)."]}